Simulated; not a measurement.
{"material": "amorphous SiO₂/largely crystalline HfO₂ with an oxide layer of 75% Sn and 25% Tc", "family": "dipole layers between amorphous silica and largely crystalline hafnia", "design": {"dopant": "Tc", "codopant": "Sn", "share": 75}, "added_cations_1e14_per_cm2": {"Sn": 5.44, "Tc": 1.81}, "method": "Learned potentials made this structure. NEP89 quenched the two films, and PET-MAD relaxed them, and then, with every mass set to 25 u, melted the middle of the stack at 5000 K, held it at 3200 K for 4.5 ps, cooled it to 1400 K in 9 ps and then to 100 K, and relaxed it. r²SCAN at 500 eV (PAW, Γ point, dipole correction) then relaxed it for up to 12 steps, towards 0.12 eV/Å. Atoms tagged 0 stayed where the potentials put them, and those tagged 2 moved as one body. The undoped stacks' and crystalline oxides' values were calculated beforehand in the DFT code, with the same PAW files. A threshold shift is the vacuum step of a blank, which is the same stack with a layer of HfO₂, less this stack's. In trials with Tc alone, no chain of bonds joined the silica to the hafnia in 8 of 11 cells. The shift of such a cell is that of two separate faces with the oxide between them, and not of a bonded gate stack.", "check_against_measurements": "This method missed its check: for six elements, differences between mean shifts were 0.32 V off, where 0.25 was allowed and predicting no change gives 0.44. That supports a large change's direction, and not its size. The other quantities are unchecked. No measured shift was compared for Sn. No measured shift was compared for Tc.", "limits": "There is no silicon channel, gate metal or fixed charge, and the layer was put at the interface by hand. The potentials have no explicit long-range electrostatics. PET-MAD's energies favour large dipoles more than r²SCAN's do, so it probably exaggerates differences between layers. The slab's free faces can set its gap. The melt's height is fixed by an assumed volume for each oxide, which the added thickness mostly repeats.", "note": "This is one small glass. Its step scatters from glass to glass by 0.6 to 1.2 V, depending on the layer, so only the mean of many is a prediction. A state's shares are as the DFT code divides it among the atoms, and another division would give other shares.", "zero_of_the_shifts": "The blank only adds HfO₂ to HfO₂, which should shift nothing, yet its vacuum step lies 0.26 ± 0.05 V from that of the stack with no layer, for an unknown cause. So the zero of these shifts is unsure by about that much, and those from the blank were mostly more negative than the measured ones.", "threshold_shift_of_all_cells_V": {"mean": 0.016, "standard_error": 0.079, "cells": 110, "mean_from_the_stack_with_no_layer": 0.303}, "r2SCAN": {"vacuum_step_hafnia_less_silica_eV": -3.042, "slab_gap_eV": 0.738, "highest_filled_state_shares": {"O": 0.96, "Si": 0.04, "Hf": 0.0, "Sn": 0.0, "Tc": 0.0}, "lowest_empty_state_shares": {"O": 0.47, "Si": 0.0, "Hf": 0.02, "Sn": 0.01, "Tc": 0.5}, "threshold_shift_V": 2.275, "largest_force_left_eV_per_angstrom": 0.087, "dopants": {"Sn": {"effective_coordination_number": 5.14, "oxygen_bond_angstrom": 2.036, "share_of_its_oxygens_on_Si": 0.41, "share_of_its_oxygens_on_Hf": 0.62}, "Tc": {"effective_coordination_number": 3.96, "oxygen_bond_angstrom": 1.734, "share_of_its_oxygens_on_Si": 0.12, "share_of_its_oxygens_on_Hf": 0.62}}, "Si_O_Si_bridges": 40, "oxygens_on_one_Si": 16, "O_O_bonds": 0}, "structure_from_the_learned_potentials": {"cell_angstrom": [10.5, 10.5, 30.0], "elements": "O Si Si O O Si Si O O Si O O O O O O Si Si O O O O O Si O O O O O Si O O Si Si Si O O O O O Si O Si O O Si O Si O O O O O O Si Si Si O Si O Si O O O O O Si Si Si O O O O O Hf O O O O O Hf O Hf O Hf O O O O Hf O O O O O Hf O Hf Hf O Hf O O Hf Hf O O O O Hf O O Hf O O Hf Hf O Hf Hf O Hf Hf O O O Hf O O O O Hf O Hf O O Hf Hf O O O O O O Sn O O Tc Sn O O O O O O O O Sn O O Sn O O O Sn O Tc Sn O O O", "tags": "100010010110110111110011000011111010011100101100100110011100101100100111222212212121221211222221122221211212112212211212111111212112211222111111111111111111111111111111111", "positions_angstrom": [[2.371, 5.026, 9.907], [0.858, 0.258, 6.443], [0.683, 7.931, 6.095], [0.767, 7.976, 7.725], [5.346, 3.334, 11.255], [5.648, 7.048, 6.349], [1.409, 3.101, 6.508], [6.496, 8.069, 14.549], [6.904, 7.275, 5.297], [5.688, 4.168, 12.598], [2.884, 0.465, 13.014], [8.52, 2.298, 7.97], [6.37, 1.661, 9.516], [8.177, 9.727, 11.625], [2.857, 6.079, 7.815], [3.594, 8.328, 13.343], [8.548, 4.84, 16.196], [5.587, 3.081, 9.68], [3.493, 3.308, 19.036], [2.206, 8.148, 9.506], [10.346, 3.455, 6.25], [1.143, 9.414, 5.561], [1.015, 2.535, 14.107], [9.496, 10.334, 10.91], [4.306, 6.373, 5.693], [8.108, 4.556, 6.749], [7.948, 8.412, 7.382], [8.141, 2.042, 5.497], [8.424, 7.51, 10.604], [7.986, 1.941, 9.428], [9.561, 3.101, 12.779], [0.381, 6.449, 9.62], [3.052, 9.692, 13.972], [8.178, 8.204, 5.761], [7.247, 8.605, 10.849], [1.36, 10.481, 7.966], [1.685, 6.778, 5.567], [2.072, 2.522, 10.71], [6.633, 9.211, 9.427], [5.356, 3.3, 13.938], [8.206, 0.493, 6.051], [6.148, 6.028, 7.498], [8.623, 3.956, 11.812], [6.993, 0.261, 7.146], [0.391, 10.173, 19.419], [3.982, 9.143, 16.695], [1.627, 2.932, 8.095], [8.802, 3.104, 6.574], [10.403, 9.291, 10.03], [5.395, 8.51, 7.079], [6.852, 3.969, 9.0], [8.393, 2.934, 10.619], [1.484, 9.272, 14.47], [9.749, 0.4, 6.565], [2.838, 5.842, 6.221], [2.522, 3.455, 9.438], [9.37, 6.319, 10.112], [9.433, 5.231, 11.295], [6.639, 9.308, 7.814], [1.596, 1.596, 5.875], [9.924, 2.941, 14.345], [2.412, 4.269, 5.935], [6.032, 8.054, 11.691], [8.902, 0.663, 9.682], [9.667, 7.594, 5.572], [8.064, 9.692, 5.056], [1.965, 6.513, 9.196], [0.899, 9.18, 8.816], [7.376, 5.182, 8.066], [8.589, 5.858, 8.794], [7.295, 4.456, 12.575], [4.109, 3.177, 9.016], [4.696, 6.625, 23.133], [4.366, 8.374, 24.944], [3.217, 10.124, 24.518], [7.174, 4.875, 24.897], [8.501, 1.127, 20.889], [9.619, 8.377, 24.941], [7.217, 10.128, 22.938], [0.873, 6.795, 19.184], [0.553, 1.375, 23.411], [9.61, 4.406, 15.02], [5.81, 4.874, 23.419], [8.746, 8.318, 17.91], [3.22, 3.124, 24.515], [1.922, 4.88, 24.894], [7.336, 3.675, 16.173], [7.223, 6.619, 22.936], [9.639, 8.03, 15.309], [7.11, 10.184, 20.877], [4.693, 3.125, 23.125], [4.692, 10.127, 23.133], [9.944, 6.628, 23.128], [1.921, 1.375, 24.884], [9.618, 4.88, 24.944], [1.94, 10.14, 20.81], [3.252, 1.168, 20.385], [8.473, 6.625, 24.521], [5.808, 1.377, 23.422], [9.616, 1.37, 24.939], [8.472, 3.126, 24.526], [1.42, 6.373, 15.268], [1.968, 3.129, 22.931], [2.309, 3.12, 20.765], [4.923, 4.88, 19.509], [7.223, 3.125, 22.94], [5.392, 8.33, 17.133], [9.944, 3.129, 23.136], [0.835, 1.478, 21.292], [7.38, 8.25, 16.286], [9.938, 10.125, 23.123], [7.177, 8.374, 24.89], [10.34, 4.909, 19.229], [1.968, 10.122, 22.931], [1.972, 6.624, 22.931], [7.313, 2.943, 20.839], [7.365, 6.818, 20.864], [4.362, 1.379, 24.944], [3.22, 6.058, 16.782], [3.22, 6.624, 24.519], [3.49, 4.921, 20.986], [4.629, 1.438, 18.704], [2.229, 6.674, 20.687], [2.834, 1.53, 17.543], [0.967, 4.844, 21.109], [3.757, 9.908, 18.124], [0.559, 4.879, 23.417], [3.277, 8.57, 20.576], [1.925, 8.377, 24.888], [5.973, 8.403, 21.299], [0.851, 8.322, 21.296], [8.471, 10.124, 24.52], [7.174, 1.379, 24.899], [9.918, 8.244, 19.401], [3.58, 6.594, 18.959], [4.364, 4.87, 24.938], [0.557, 8.378, 23.413], [5.806, 8.376, 23.419], [8.601, 1.482, 18.184], [5.537, 1.994, 16.871], [6.4, 4.878, 21.182], [6.032, 1.386, 21.395], [9.038, 6.269, 20.007], [9.112, 3.491, 20.144], [9.958, 1.56, 19.597], [0.96, 2.907, 19.141], [4.879, 4.942, 17.494], [0.598, 7.695, 14.52], [7.657, 1.574, 16.467], [2.873, 7.985, 16.623], [1.728, 4.842, 17.779], [4.479, 5.849, 15.221], [7.365, 10.197, 16.142], [4.888, 5.554, 12.494], [5.872, 10.248, 19.305], [0.579, 2.573, 16.629], [8.464, 8.648, 20.748], [5.304, 3.934, 15.798], [9.365, 4.703, 17.576], [5.96, 3.022, 19.37], [5.258, 7.255, 13.348], [9.044, 1.798, 15.049], [3.878, 10.045, 15.355], [10.485, 0.521, 11.958], [1.471, 1.7, 12.383], [3.086, 3.68, 15.998], [2.027, 3.057, 17.28], [4.832, 8.386, 19.255], [6.08, 6.727, 19.357], [7.788, 6.219, 16.075], [0.234, 7.253, 12.957]]}, "structure_after_r2SCAN": {"cell_angstrom": [10.5, 10.5, 30.0], "elements": "O Si Si O O Si Si O O Si O O O O O O Si Si O O O O O Si O O O O O Si O O Si Si Si O O O O O Si O Si O O Si O Si O O O O O O Si Si Si O Si O Si O O O O O Si Si Si O O O O O Hf O O O O O Hf O Hf O Hf O O O O Hf O O O O O Hf O Hf Hf O Hf O O Hf Hf O O O O Hf O O Hf O O Hf Hf O Hf Hf O Hf Hf O O O Hf O O O O Hf O Hf O O Hf Hf O O O O O O Sn O O Tc Sn O O O O O O O O Sn O O Sn O O O Sn O Tc Sn O O O", "tags": "100010010110110111110011000011111010011100101100100110011100101100100111222212212121221211222221122221211212112212211212111111212112211222111111111111111111111111111111111", "positions_angstrom": [[2.429, 5.032, 9.903], [0.858, 0.258, 6.443], [0.683, 7.931, 6.095], [0.767, 7.976, 7.725], [5.419, 3.49, 11.317], [5.648, 7.048, 6.349], [1.409, 3.101, 6.508], [6.728, 8.464, 14.503], [6.904, 7.275, 5.297], [5.89, 4.301, 12.628], [3.181, 0.734, 12.9], [8.52, 2.298, 7.97], [6.554, 1.731, 9.759], [8.283, 9.858, 11.626], [2.857, 6.079, 7.815], [3.822, 8.596, 13.423], [8.986, 5.276, 16.056], [5.649, 3.1, 9.761], [3.934, 3.863, 18.948], [2.19, 8.132, 9.529], [10.346, 3.455, 6.25], [1.143, 9.414, 5.561], [1.357, 2.781, 14.062], [9.652, 10.443, 10.997], [4.306, 6.373, 5.693], [8.108, 4.556, 6.749], [7.948, 8.412, 7.382], [8.141, 2.042, 5.497], [8.503, 7.696, 10.466], [8.139, 2.115, 9.507], [9.904, 3.282, 12.697], [0.39, 6.386, 9.548], [3.428, 10.052, 13.939], [8.178, 8.204, 5.761], [7.345, 8.768, 10.816], [1.36, 10.481, 7.966], [1.685, 6.778, 5.567], [2.078, 2.54, 10.656], [6.668, 9.334, 9.423], [5.496, 3.548, 14.026], [8.206, 0.493, 6.051], [6.148, 6.028, 7.498], [8.845, 4.131, 11.825], [6.993, 0.261, 7.146], [0.845, 10.746, 19.326], [4.51, 9.648, 16.587], [1.627, 2.932, 8.095], [8.802, 3.104, 6.574], [10.466, 9.376, 10.066], [5.395, 8.51, 7.079], [6.852, 3.969, 9.0], [8.637, 3.275, 10.514], [1.863, 9.756, 14.589], [9.749, 0.4, 6.565], [2.838, 5.842, 6.221], [2.563, 3.465, 9.407], [9.392, 6.426, 10.092], [9.454, 5.555, 11.453], [6.639, 9.308, 7.814], [1.596, 1.596, 5.875], [10.297, 3.26, 14.279], [2.412, 4.269, 5.935], [6.151, 8.236, 11.698], [9.172, 0.951, 9.87], [9.667, 7.594, 5.572], [8.064, 9.692, 5.056], [1.985, 6.506, 9.188], [0.899, 9.18, 8.816], [7.376, 5.182, 8.066], [8.546, 5.833, 8.876], [7.513, 4.364, 12.695], [4.168, 3.128, 9.084], [5.216, 7.209, 23.044], [4.886, 8.958, 24.855], [3.738, 10.709, 24.429], [7.695, 5.459, 24.809], [9.0, 1.719, 20.879], [10.139, 8.962, 24.852], [7.738, 10.712, 22.85], [1.355, 7.368, 19.069], [1.074, 1.959, 23.323], [10.012, 4.761, 14.881], [6.331, 5.458, 23.331], [9.278, 8.802, 17.698], [3.741, 3.708, 24.427], [2.443, 5.464, 24.805], [7.743, 4.14, 16.101], [7.744, 7.203, 22.848], [9.85, 8.628, 14.917], [7.607, 10.77, 20.784], [5.214, 3.709, 23.036], [5.212, 10.712, 23.045], [10.465, 7.212, 23.04], [2.442, 1.959, 24.795], [10.138, 5.464, 24.856], [2.401, 10.701, 20.719], [3.718, 1.727, 20.327], [8.994, 7.209, 24.432], [6.329, 1.961, 23.334], [10.136, 1.955, 24.851], [8.992, 3.71, 24.438], [1.648, 6.996, 15.393], [2.488, 3.713, 22.843], [2.774, 3.694, 20.677], [5.395, 5.437, 19.435], [7.744, 3.71, 22.851], [5.888, 8.83, 17.091], [10.464, 3.713, 23.047], [1.315, 2.042, 21.211], [7.836, 8.713, 16.069], [10.458, 10.709, 23.034], [7.697, 8.959, 24.801], [10.797, 5.472, 19.081], [2.488, 10.706, 22.842], [2.493, 7.208, 22.843], [7.785, 3.525, 20.746], [7.86, 7.394, 20.768], [4.883, 1.964, 24.855], [3.609, 6.572, 16.744], [3.74, 7.208, 24.43], [3.974, 5.477, 20.915], [5.061, 1.962, 18.656], [2.687, 7.241, 20.58], [3.203, 2.023, 17.548], [1.443, 5.421, 20.988], [4.259, 10.46, 17.991], [1.079, 5.463, 23.328], [3.759, 9.146, 20.451], [2.445, 8.961, 24.8], [6.48, 8.984, 21.222], [1.352, 8.893, 21.206], [8.992, 10.708, 24.431], [7.695, 1.963, 24.81], [10.381, 8.805, 19.218], [4.044, 7.133, 18.891], [4.885, 5.455, 24.85], [1.078, 8.963, 23.324], [6.327, 8.96, 23.331], [8.934, 1.933, 18.207], [5.939, 2.493, 16.857], [6.899, 5.457, 21.1], [6.521, 1.967, 21.302], [9.516, 6.851, 19.878], [9.576, 4.055, 20.018], [10.401, 2.112, 19.52], [1.4, 3.446, 19.07], [5.319, 5.484, 17.413], [0.93, 8.227, 14.414], [8.033, 2.027, 16.446], [3.396, 8.487, 16.552], [2.138, 5.368, 17.743], [4.841, 6.3, 15.145], [7.704, 10.673, 16.066], [5.256, 5.764, 12.514], [6.323, 10.805, 19.244], [0.996, 3.103, 16.57], [8.928, 9.233, 20.552], [5.709, 4.39, 15.772], [9.8, 5.197, 17.449], [6.409, 3.597, 19.303], [5.478, 7.488, 13.395], [9.43, 2.169, 15.069], [4.36, 10.5, 15.224], [10.676, 0.484, 12.126], [1.602, 1.804, 12.364], [3.486, 4.188, 15.966], [2.45, 3.56, 17.233], [5.324, 8.946, 19.153], [6.547, 7.282, 19.29], [8.283, 6.679, 15.889], [0.879, 7.712, 12.835]]}, "run_times": ["melt and quench of 2 cells with the learned potential PET-MAD, 64 runs (171 atoms): 4,347 to 7,940 s each on 4 vCPUs (AMD EPYC).", "r²SCAN relaxation, 126 runs (171 atoms): 133 to 1,594 s each on 16 vCPUs (AMD EPYC, Intel Xeon).", "HSE06 single point, 4 runs (171 atoms): 742 to 1,314 s each on 16 vCPUs (AMD EPYC)."]}